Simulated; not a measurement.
{"formula": "CePmO2I2", "space_group": "P4mm", "property": "refractive index and optical absorption", "method": {"name": "r²SCAN+rVV10 by independent particles, moved to HSE06's gap, without excitons, local fields, phonons or spin–orbit coupling", "program": "our DFT code", "known_error": "We have no test on magnets or with 4f electrons held in the core, and in our tests on 54 other crystals with direct gaps over 1.2 eV, it missed the refractive index measured below the gap by 3% on average."}, "notes": ["Spin–orbit coupling, which is left out, splits a partly filled f shell, and may change the gap and this spectrum markedly.", "Spin–orbit coupling, which is left out, may lower the onsets.", "The onsets share the error of HSE06's gap. We have no test on such magnets, and in our tests on 44 magnetic insulators of 3d metals HSE06 missed the measured gap by 0.7 eV on average.", "The remaining notes are on the crystal's structure and ground state.", "Pm is calculated as trivalent, with its 4f electrons held in the core, so their moment and levels are left out. Its PAW file is pslibrary's, regenerated with an added f projector that was set by agreement with VASP.", "r²SCAN leaves the 4f electron of trivalent Ce at the Fermi level, which can make an insulator a metal. A partly filled 4f shell has several states in r²SCAN, and a calculation can end in one that is up to 0.1 eV per atom above the lowest.", "Beside the open 4f shell of trivalent Ce, Eu or Yb, the gap in r²SCAN+rVV10 usually opens at the 4f levels, and was 4 to 8 times too narrow in our tests on five oxides.", "r²SCAN+rVV10 can choose the wrong magnetic order, or give one to a crystal that really has none."], "caution": "Some of these results are doubtful; see the notes after them.", "values": {"refractive_index_at_long_wavelengths": 1.97, "electronic_permittivity": 3.9, "refractive_index_at_589_nm": 2.01, "refractive_index_at_589_nm_by_polarisation": {"across c": 2.04, "along c": 1.95}, "birefringence_at_long_wavelengths": 0.084, "birefringence_at_589_nm": 0.09, "abbe_number": 43, "onset_of_direct_absorption_at_1_per_μm_eV": 3.77, "onset_of_direct_absorption_at_10_per_μm_eV": 6.88, "direct_absorption_at_589_nm_per_μm": 0}, "structure": {"cell": {"a": 4.071, "c": 9.164}, "sites": [["Ce", "1a", 0, 0, 0], ["Pm", "1b", 0.5, 0.5, 0.2529], ["O", "2c", 0.5, 0, 0.1287], ["I", "1a", 0, 0, 0.4558], ["I", "1b", 0.5, 0.5, 0.7952]], "relaxed_in": "r²SCAN+rVV10", "starting_structure": "a calculated one from the Open Quantum Materials Database"}, "ground_state": {"method": "r²SCAN+rVV10", "program": "our DFT code", "energy_above_hull_meV_per_atom": 2, "magnetic_order_without_the_4f_moments_of_Pm": "ferromagnetic", "kind_of_order_is_decided_in_this_method": false}, "notes_on_the_results": {"notes": ["Every transition is moved up by 2.73 eV, which makes the least direct gap 3.34 eV, as in HSE06. The band gap in HSE06 is 3.28 eV, and without phonons nothing is absorbed between the two.", "The transition across r²SCAN+rVV10's least direct gap, at Γ, is forbidden or nearly so: its Kane energy 2|p|²/m is under 0.01 eV. No transition at that point up to 3.0 eV higher has a mean Kane energy of 1 eV.", "Direct absorption that is under 1 per μm, but can still matter in a thick piece, begins at the least direct gap of 3.34 eV.", "Some polarisation reaches 1 per μm at 3.69 eV, but from 3.97 to 4.27 eV none does, and only at 6.11 eV do they all. By axis, it is first reached at 3.75 eV across c and 6.11 eV along c. In between, the strongest absorption falls back to 0.00 per μm, at 4.14 eV.", "Up to 10 eV, the mean ε₂, smoothed by 0.1 eV, has a peak of 8.0 at 9.4 eV.", "The shift exceeds the gap that it corrects, so the strength of the absorption near the edge is uncertain. Where that absorption is strong, the index is uncertain too, even at long wavelengths. In a magnet one shift for all transitions is crude, and those within an ion's own shell, which colour many such crystals, are missing. Its magnetic order, with its orbitals, has less symmetry than the given structure, and so adds to any difference between polarisations. Domains, or warmth, would average that part out. Local fields would lower the index and the absorption most for light polarised perpendicular to its layers. In our tests on four layered semiconductors, that index less the one within the layers was 0.2 to 0.6 too high, so a large birefringence may be half the real one, and a small one many times too small or of the wrong sign. If p, d or f levels of I form a band edge, spin–orbit coupling mixes them, which can brighten a weak or forbidden transition, though not one that parity forbids, and can shrink the spread between polarisations. The 4f electrons of Pm are held in the core, so every transition from or to them is missing, and the real crystal can absorb light below these onsets. r²SCAN+rVV10 misplaces the f levels of Ce, so the transitions from or to them are unreliable.", "The order of its spins splits polarisations that the given structure makes alike, so the spread of the onsets is unsure, and the birefringence may owe something to that order.", "A weaker band lies below the main absorption, and the onset at 1 per μm may be either's.", "The remaining notes are on the crystal's structure and ground state.", "The magnetic order is undecided, since the lowest states are too close to rank with confidence.", "The gap depends on the order: in r²SCAN+rVV10 and on the same k-points, another state, with opposed spins and no net moment, has a gap that is 0.15 eV wider.", "A further run in VASP shows that spin–orbit coupling may open, close or invert a gap in the ground state."]}, "run_times": {"this_property": ["Our DFT code, HSE06 single point with band energies, 2 runs (6 atoms, 75 k-points, spin-polarised): 1.8 min (bands at 2 k-points) and 3.7 min (bands at 9 k-points) on 16 vCPUs.", "Our DFT code, r²SCAN+rVV10 single point with independent-particle optics, 2 runs (6 atoms, 252 k-points, spin-polarised): 3.5 min (1 k-point for the optics, 27 empty bands) and 27 min (46 empty bands, k·p interpolation between the k-points) on 4 vCPUs (Intel Xeon).", "Together these used 3.5 vCPU-hours."]}}